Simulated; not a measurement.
{"formula": "Mg3MoO6", "space_group": "R3", "property": "electronic permittivity and Born charges", "method": {"name": "HSE06 perturbation theory, with the ions held, on the structure from r²SCAN", "program": "dft", "known_error": "In our tests of HSE06 on 19 crystals without moments, the electronic permittivity was typically 2% from the measured one, and at worst 35% too low."}, "notes": ["The indices and the reflectance, at normal incidence, hold well below the gap and above the vibrations, and the polarisability is by Clausius and Mossotti's relation. A single permittivity is a mean over directions, and the single index and the reflectance follow from the mean electronic permittivity. The principal indices are listed lowest first, and the birefringence is their spread.", "Tensors have x along a and y in the plane of a and b, and a Born tensor is that of the atom at its site's listed position, with a row for each direction of the field. An element's sites are numbered in the structure's order.", "The structure's stability wasn't tested in HSE06.", "The remaining notes are on the crystal's structure and ground state.", "The gap in r²SCAN is typically 20 to 30% too narrow, by our tests."], "values": {"electronic_permittivity": 3.99, "refractive_index": 2.0, "principal_refractive_indices": [1.98, 2.005, 2.005], "birefringence": 0.025, "reflectance_below_the_gap": 0.111, "electronic_polarisability_Å3_per_formula_unit": 12.5, "electronic_permittivity_tensor": [[4.02, 0, 0], [0, 4.02, 0], [0, 0, 3.92]], "born_charges_e": [{"site": "Mg1", "mean": 2.0, "tensor": [[2.4, -0.01, 0], [0.01, 2.4, 0], [0, 0, 1.2]]}, {"site": "Mg2", "mean": 2.62, "tensor": [[2.52, -0.58, 0], [0.58, 2.52, 0], [0, 0, 2.82]]}, {"site": "Mg3", "mean": 2.23, "tensor": [[1.94, 0.42, 0], [-0.42, 1.94, 0], [0, 0, 2.8]]}, {"site": "Mo", "mean": 6.63, "tensor": [[6.86, 0.16, 0], [-0.16, 6.86, 0], [0, 0, 6.16]]}, {"site": "O1", "mean": -2.27, "tensor": [[-1.75, 0.73, 0.47], [0.71, -3.07, -0.88], [0.66, -1.1, -2.0]]}, {"site": "O2", "mean": -2.22, "tensor": [[-2.81, -0.07, -0.99], [-0.07, -1.53, 0.15], [-0.79, 0.16, -2.33]]}]}, "structure": {"cell": {"a": 5.125, "c": 13.8}, "sites": [["Mg", "3a", 0, 0, 0], ["Mg", "3a", 0, 0, 0.2163], ["Mg", "3a", 0, 0, 0.505], ["Mo", "3a", 0, 0, 0.7085], ["O", "9b", 0.034, 0.3337, 0.7737], ["O", "9b", 0.0453, 0.6736, 0.2799]], "relaxed_in": "r²SCAN", "starting_structure": "a calculated one from the Alexandria database"}, "ground_state": {"method": "r²SCAN", "program": "dft", "energy_above_hull_meV_per_atom": 44, "magnetic_order": "none"}, "run_times": {"this_property": ["HSE06 single point (10 atoms, 50 k-points): 13 s on 16 vCPUs (AMD EPYC).", "HSE06 DFPT permittivity and Born charges with their ground state (10 atoms, 50 k-points, 72-point k-mesh for the field's response in a reduced basis, 864-point k-mesh for the sum of the electric susceptibility, 3×3×3 k-mesh for the exact exchange in that response): 12 min on 32 vCPUs (AMD EPYC).", "Together these used 6.2 vCPU-hours."]}}